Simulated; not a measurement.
{"formula": "Ti2AuIn", "space_group": "P4/mmm", "property": "magnetic ground state among collinear orders", "method": {"name": "r²SCAN", "program": "dft", "known_error": "On metals with no moment on V to Ni or in an f shell in our tests, it told rightly whether a magnet has a net moment or is an antiferromagnet in 4 of 7, gave moments to 7 of 18 that have no magnetic order, and made weak magnets' moments several times too large. Its competing phases and elements may have used any of our builds. Put on one zero, their energies agreed within 0.13 meV per atom in nine of ten, but about one magnetic run in fifty ended in another state."}, "notes": ["The moments are spins alone, and a site's is that within a sphere whose radius is about 0.4 of its atom's shortest bond.", "The values with spin–orbit coupling rest on a further run, with no atom moved and the spins started along c. All the others leave it out.", "r²SCAN can give a metal moments that are too large, or that the real one lacks, and can choose the wrong order."], "caution": "Some of these results are doubtful; see the notes after them.", "structure": {"cell": {"a": 2.954, "c": 8.297}, "sites": [["Ti", "2g", 0, 0, 0.2326], ["Au", "1c", 0.5, 0.5, 0], ["In", "1d", 0.5, 0.5, 0.5]], "relaxed_in": "r²SCAN", "starting_structure": "a calculated one from the Alexandria database"}, "values": {"magnetic_order": "antiferromagnetic", "kind_of_order_is_decided_in_this_method": true, "net_moment_μB_per_formula_unit": 0.0, "site_moments_μB": {"Ti": [0.85, -0.85], "Au": [0.04, -0.04]}, "with_spin_orbit": {"sizes_of_spin_moments_μB": {"Ti": 0.87}}, "without_it_on_the_same_k_points": {"sizes_of_spin_moments_μB": {"Ti": 0.87}}, "list_of_orders": [{"order": "the ground state's order (spins opposed in none of the Ti–Ti pairs at 2.96 Å, none at 3.85 Å and all at 4.42 Å)", "energy_meV_per_magnetic_atom": -8.2}, {"order": "spins opposed in none of the Ti–Ti pairs at 2.96 Å, all at 3.85 Å and all at 4.42 Å", "energy_meV_per_magnetic_atom": -0.7}, {"order": "parallel spins", "energy_meV_per_magnetic_atom": 0}, {"order": "spins opposed in none of the Ti–Ti pairs at 2.96 Å, all at 3.85 Å and none at 4.42 Å", "energy_meV_per_magnetic_atom": 0.8}, {"order": "spins opposed in all of the Ti–Ti pairs at 2.96 Å, all at 3.85 Å and none at 4.42 Å (0.5 μB on Ti)", "energy_meV_per_magnetic_atom": 76}]}, "ground_state": {"method": "r²SCAN", "program": "dft", "energy_above_hull_meV_per_atom": 36}, "notes_on_the_results": {"notes": ["By their coarse meshes of k-points, the list's energies can be several meV off.", "The crystal lies 36 meV per atom above another structure of this formula, one from our own calculations in space group I4/mmm.", "Spins are parallel out to 4.18 Å, and opposed in all of the Ti–Ti pairs at 4.44 Å and in none at 4.86 Å. The spins form (001) layers 3.9 to 4.4 Å apart, two up and two down.", "This is the lowest state found from 13 collinear starts. The list's distances and energies, per Ti, are from rougher runs with fewer k-points, on the structure relaxed from parallel spins. With the two compared states relaxed and with the full k-points, this state lies 9.3 meV per Ti below parallel spins. The list leaves out further states, from +35 up."]}}